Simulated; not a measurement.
{"formula": "CsTa(PO4)2", "space_group": "C2/m", "property": "effective masses", "method": {"name": "r²SCAN without spin–orbit coupling or phonons, as the bare bands' conductivity masses, averaged over each edge's carriers at 300 K", "program": "The DFT code and BoltzTraP2 26.3.1", "known_error": "We have no test on bands as narrow as its holes', whose masses depend strongly on the functional, and whose real carriers often hop as small polarons, while in our tests the electrons' masses of 12 semiconductors were 8% off HSE06's."}, "notes": ["A carrier's mass is the harmonic mean over directions.", "The distance to the next band is the least at one k-point, among the states within 0.1 eV of the edge.", "Spin–orbit coupling on its heavy atoms can change the masses markedly.", "Coordinates of k are in the reciprocal axes of the conventional cell.", "The remaining notes are on the crystal's structure and ground state.", "In a wide-gap oxide of Ti, V, Nb, Ta, Mo or W, the gap in r²SCAN is typically 0 to 15% below the measured edge of absorption, by our tests."], "structure": {"cell": {"a": 8.737, "b": 5.246, "c": 8.879, "beta": 93.39}, "sites": [["Cs", "2a", 0, 0, 0], ["Ta", "2c", 0, 0, 0.5], ["P", "4i", 0.3563, 0, 0.6922], ["O", "4i", 0.2113, 0, 0.5813], ["O", "4i", 0.322, 0, 0.8531], ["O", "8j", 0.0486, 0.2636, 0.3521]], "relaxed_in": "r²SCAN", "starting_structure": "a calculated one from the Materials Project"}, "values": {"electron_mass_mₑ": 1.5, "electron_masses_by_direction_mₑ": {"along b": 0.69, "along a": 2.0, "normal to the ab plane": 28}, "electron_density_of_states_mass_mₑ": 2.2, "effective_density_of_conduction_states_at_300_K_per_cm3": 8.3e+19, "conduction_bottom_at": "Γ", "distance_to_the_next_conduction_band_eV": 0.14, "hole_mass_mₑ": 5.9, "hole_masses_by_direction_mₑ": {"along b": 2.6, "at 16° from [10−1]": 14, "at 17° from [101]": 20}, "hole_density_of_states_mass_mₑ": 8.5, "effective_density_of_valence_states_at_300_K_per_cm3": 6.2e+20, "valence_top_at": "zone-boundary point k = (1, 0, −0.5)", "distance_to_the_next_valence_band_eV": 0.06}, "ground_state": {"method": "r²SCAN", "program": "dft", "energy_above_hull_meV_per_atom": 0, "magnetic_order": "none"}, "run_times": {"this_property": ["r²SCAN single point with band energies, 2 runs (12 atoms, 50 k-points): 5 s (bands at 1 k-point) and 18 s (bands at 78 k-points) on 4 vCPUs (AMD EPYC).", "r²SCAN single point with band energies, 4 runs (12 atoms, 50 k-points): from 7 s (bands at 293 k-points) to 14 s (bands at 320 k-points) on 16 vCPUs (AMD EPYC), summing to 45 s.", "BoltzTraP2, band interpolation and Boltzmann transport (12 atoms, 7 bands, 585 irreducible k-points): 7 s on 4 vCPUs (AMD EPYC).", "Together these used 14 vCPU-minutes."]}}